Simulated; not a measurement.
{"formula": "Ba3Nb2MoO9", "space_group": "P-3m1", "property": "electric field gradients and quadrupole couplings", "method": {"name": "r²SCAN+U (U = 2.7 eV on Mo)", "program": "dft", "known_error": "In our tests on 74 crystals, none a known magnet or with a U, 83 quadrupole couplings lay typically 10% from the measured ones, but small ones can be far off, and in four salts with nearly degenerate d orbitals Fe's Mössbauer splittings were mostly 1.6 to 3 times too large."}, "notes": ["The gradients are those of the magnetic state, whose order, uneven filling of the orbitals or slight distortion can give a site a gradient or an asymmetry that the structure's symmetry forbids.", "The remaining notes are on the crystal's structure and ground state.", "r²SCAN+U can choose the wrong magnetic order, or give one to a crystal that really has none."], "caution": "Some of these results are doubtful; see the notes after them.", "structure": {"cell": {"a": 5.81, "c": 7.125}, "sites": [["Ba", "1a", 0, 0, 0], ["Ba", "2d", "1/3", "2/3", 0.3366], ["Nb", "2d", "1/3", "2/3", 0.8311], ["Mo", "1b", 0, 0, 0.5], ["O", "3e", 0.5, 0, 0], ["O", "6i", 0.1707, 0.8293, 0.6736]], "relaxed_in": "r²SCAN+U (U = 2.7 eV on Mo)", "starting_structure": "a calculated one from the Alexandria database"}, "values": {"sites": null}, "ground_state": {"method": "r²SCAN+U", "program": "dft", "energy_above_hull_meV_per_atom": 25, "magnetic_order": "ferromagnetic"}, "notes_on_the_results": {"notes": ["The gradients are for atoms at rest. Vzz is the tensor's principal value of largest size, in 10²¹ V/m², and η its asymmetry. C_Q is the size of eQVzz/h, for ⁹³Nb, which has spin 9/2 and Q = −320 mb (Stone, IAEA, INDC(NDS)-0833, 2021). A site's number counts its element's sites in the structure's order. None is given as a value, since a gradient at Nb didn't settle.", "The gradient at Nb didn't settle, since its Vzz of about +0.23 changes by 0.08 on a coarser mesh of k-points.", "Vzz at other sites: Ba1 −0.41, Ba2 +0.30, Mo −0.26, O1 +1.25, O2 +2.66.", "At another element's site that isn't called unsure, a coarser mesh of k-points may change the gradient by up to a quarter, or by 0.04 × 10²¹ V/m² where it is small.", "The remaining notes are on the crystal's structure and ground state.", "The lowest calculated mixture of competing phases rests on the fitted energy of Mo, with which that metal's compounds are usually off by 0.1 eV for each of its atoms, and seldom by over 0.3. Alloys and other metal-rich compounds of Mo are left out in r²SCAN+U, and one of them might lower the mixture.", "The Mo ions lie on a symmetry axis and, by a rough count from the net moment, may have their d level partly filled. Uniform strains that split it led to no clearly lower state, but no run started from a Jahn–Teller distortion that alternates from ion to ion. So r²SCAN+U could have missed a gap that needs such a distortion, or an order of the orbitals or charges.", "The electrons with a U may settle in several states, and this is the lowest that a search found in this cell.", "The ground state's Fermi level lies about 0.7 eV above a gap of about 0.9 eV, with 1 electron between them for every 15 atoms.", "The crystal comes out as a metal with its U, which suits insulators: a U favours moments, and an order of charges or orbitals that would open a gap can be missed."]}, "run_times": {"this_property": ["r²SCAN+U single point with electric field gradients, 2 runs (15 atoms, spin-polarised): 20 s (525 k-points) and 41 s (972 k-points) on 16 vCPUs (AMD EPYC)."]}}